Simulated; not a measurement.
{"material": "PdCoO₂ on SiGe(110)", "family": "metallic compounds on silicon and germanium", "design": {"semiconductor": "SiGe", "face": "(110)", "contact": "PdCoO2"}, "name": "PdCoO₂ on SiGe(110)", "semiconductor": "SiGe", "semiconductor_face": "(110)", "contact": "PdCoO2", "contact_structure": "delafossite", "contact_space_group": "R-3m", "spin": "none, so any magnetic order is left out", "terminating_element": null, "segregated_element": null, "method": "Periodic cells of alternating semiconductor and contact, each with two interfaces and its own orientation of the contact, which takes the strain. The learned potential PET-MAD chose each cell's endings and arrangement. Our DFT code then relaxed all but the semiconductor's middle in r²SCAN (PAW, 480 eV). A barrier joins r²SCAN's Fermi level to the bulk's HSE06 band edges through the electrostatic potential in that middle, with spin–orbit coupling in the valence edge. It and the interface energy are means of the cell's two interfaces. The interface energy is against the bulk semiconductor and the strained contact, whose strain energy is the learned potential's, at the chemical potentials given, which are in the middle of any range that is left free, and against the pure element for any added atoms. That with no reservoir has each cell at the potentials that favour it least, of those that the two crystals allow. A relaxation has settled once its forces are under 0.12 eV/Å and the next step promises under 0.03 eV, or once they are under 0.35 eV/Å and two steps have gained under 0.03 eV.", "check_against_measurements": {"summary": "This method failed its comparison with measurements on such contacts. Against published barriers of 12 compound contacts on Si and Ge, half of them sputtered nitrides and most with one reading, it was 0.30 eV off (root mean square). The difference between two contacts was 0.36 eV off, which is worse than the 0.26 eV of predicting none, and had the right sign in only 7 of 18 pairs that differ by 0.2 eV or more. Three of the nitrides, including the worst miss, had an amorphous layer at the interface, which the calculation lacks, but it fails without them too. SiGe and interface energies are unchecked. So these values are this method's, and aren't known to be a real contact's.", "properties": {}}, "notes": ["every interface is clean and at 0 K; the search lets the outer 3 to 4 Å of each crystal mix, which for a reactive metal can take up most or all of the contact, as that may be only 11 Å thick", "the search is short and can miss the lowest arrangement, and the barriers have no image lowering or band bending", "the k-mesh is shifted to leave out the zone's centre, so states at a band's very edge aren't sampled; a negative barrier means that the Fermi level lies in the band, and its size is rough", "VASP supplied the band edges' small steps from the k-mesh to the true extrema, and the spin–orbit shift", "SiGe is an ordered crystal, which stands for the alloy with equal parts"], "caution": "Some of these results are doubtful; see the notes after them.", "electron_barrier_eV": 0.37, "hole_barrier_eV": 0.66, "hse06_band_gap_eV": 1.03, "interface_energy_J_per_m2": -3.62, "interface_energy_with_no_reservoir_J_per_m2": -1.6, "values_are": "means over the cells", "cells_without_a_result": 0, "barrier_standard_error_eV": 0.25, "barrier_standard_error_is": "from the difference between a cell's two interfaces", "chemical_potentials_against_the_elements_eV": {"Si": 0.01, "Ge": 0.01, "Pd": -1.44, "Co": -1.44, "O": -0.71}, "cells": [{"contact_face": "(0001)", "contact_strains_percent": [6.8, -1.9], "area_angstrom2": 87.0, "formula": "Co24Ge52O75Pd36Si52", "electron_barrier_eV": 0.36, "hole_barrier_eV": 0.67, "interface_energy_J_per_m2": -3.69, "rough_electron_barriers_at_the_semiconductors_upper_and_lower_faces_from_the_field_in_its_middle_eV": [0.48, 0.24], "k_mesh": [6, 2, 1], "largest_force_eV_per_angstrom": 0.068, "relaxation_settled": true, "thickest_mixed_layer_angstrom": 3.2, "contact_atoms": 135, "contact_atoms_over_3.6_angstrom_from_the_semiconductors": 84, "structure_from_the_learned_potential": {"lattice_angstrom": [[0.0, 5.545, 0.0], [-15.682, 0.0, 0.0], [-5.29, 1.164, 41.778]], "species": ["Pd", "Pd", "Pd", "Pd", "Pd", "Pd", "Pd", "Pd", "Pd", "Pd", "Pd", "Pd", "O", "O", "O", "O", "O", "O", "Ge", "O", "O", "Ge", "O", "Ge", "Si", "Si", "Si", "Si", "Ge", "O", "O", "O", "O", "Si", "Ge", "Si", "Ge", "Si", "Si", "Ge", "Ge", "Ge", "Ge", "Si", "Si", "Ge", "Si", "Si", "Ge", "Si", "Si", "Si", "Si", "Ge", "Ge", "Ge", "Ge", "Si", "Si", "Si", "Si", "Ge", "Ge", "Ge", "Ge", "Si", "Si", "Si", "Si", "Ge", "Ge", "Ge", "Ge", "Si", "Si", "Si", "Si", "Ge", "Ge", "Ge", "Ge", "Si", "Si", "Si", "Si", "Ge", "Ge", "Ge", "Ge", "Si", "Si", "Si", "Si", "Ge", "Ge", "Ge", "Ge", "Si", "Si", "Si", "Si", "Ge", "Ge", "Ge", "Ge", "Si", "Ge", "Si", "Si", "Ge", "Si", "Ge", "Ge", "Ge", "Si", "Ge", "Ge", "Ge", "Si", "Si", "Si", "O", "O", "O", "O", "O", "O", "Si", "O", "Si", "Si", "O", "Si", "Ge", "Ge", "O", "O", "O", "O", "O", "O", "Ge", "Ge", "Pd", "Pd", "Pd", "Pd", "Pd", "Pd", "Pd", "Pd", "Pd", "Pd", "Pd", "Pd", "O", "O", "O", "O", "O", "O", "O", "O", "O", "O", "O", "O", "Co", "Co", "Co", "Co", "Co", "Co", "Co", "Co", "Co", "Co", "Co", "Co", "O", "O", "O", "O", "O", "O", "O", "O", "O", "O", "O", "O", "Pd", "Pd", "Pd", "Pd", "Pd", "Pd", "Pd", "Pd", "Pd", "Pd", "Pd", "Pd", "O", "O", "O", "O", "O", "O", "O", "O", "O", "O", "O", "O", "Co", "Co", "Co", "Co", "Co", "Co", "Co", "Co", "Co", "Co", "Co", "Co", "O", "O", "O", "O", "O", "O", "O", "O", "O", "O", "O", "O"], "cartesian_positions_angstrom": [[-9.443, 3.347, -14.945], [-1.326, 1.646, -14.926], [-9.307, 0.598, -14.929], [-6.522, 1.519, -14.875], [-11.951, 4.665, -15.006], [-14.454, 0.44, -14.932], [-11.989, 1.883, -14.941], [-3.846, 2.985, -14.834], [-1.341, 4.44, -14.855], [-14.502, 3.222, -14.894], [-3.893, 0.205, -14.792], [-6.287, 4.132, -13.99], [-1.312, 1.442, -12.917], [-9.919, 3.569, -12.904], [-6.376, 1.238, -12.8], [-9.199, 0.883, -12.838], [-14.394, 0.526, -12.794], [-12.254, 2.185, -12.802], [-11.727, 4.064, -12.836], [-3.525, 3.061, -12.712], [-1.278, 4.186, -12.632], [-4.169, 4.89, -12.634], [-14.516, 3.308, -12.581], [-7.635, 5.408, -12.438], [-1.997, 2.693, -12.222], [-6.469, 2.76, -12.176], [-13.728, 1.923, -12.124], [-9.402, 2.305, -12.03], [-15.408, 4.773, -11.919], [-7.953, 2.738, -11.46], [-11.972, 4.5, -11.113], [-5.522, 2.807, -10.861], [-10.385, 2.189, -10.788], [-3.869, 0.006, -10.101], [-2.003, 1.566, -10.001], [-7.75, 0.094, -9.891], [-13.662, 1.369, -9.786], [-0.023, 0.163, -9.729], [-11.853, 5.335, -9.714], [-5.73, 1.43, -9.638], [-9.88, 1.105, -9.427], [-3.889, 4.254, -7.984], [-7.802, 4.145, -7.954], [-2.003, 2.783, -7.929], [-13.76, 2.75, -7.851], [-0.039, 4.154, -7.882], [-9.777, 2.749, -7.725], [-5.811, 2.834, -7.751], [-11.792, 4.042, -7.747], [-11.771, -0.004, -5.878], [-7.813, -0.034, -5.929], [-3.898, 0.003, -5.928], [-0.032, -0.009, -5.899], [-13.753, 1.365, -5.885], [-9.769, 1.347, -5.818], [-5.859, 1.383, -5.857], [-1.968, 1.421, -5.921], [-9.802, 2.772, -3.921], [-5.881, 2.772, -3.921], [-1.96, 2.772, -3.921], [-13.722, 2.772, -3.921], [-11.762, 4.158, -3.921], [-7.841, 4.158, -3.921], [-3.921, 4.158, -3.921], [0.0, 4.158, -3.921], [-7.841, 0.0, -1.96], [-3.921, 0.0, -1.96], [0.0, 0.0, -1.96], [-11.762, 0.0, -1.96], [-9.802, 1.386, -1.96], [-5.881, 1.386, -1.96], [-1.96, 1.386, -1.96], [-13.722, 1.386, -1.96], [-5.881, 2.772, 0.0], [-1.96, 2.772, 0.0], [-13.722, 2.772, 0.0], [-9.802, 2.772, 0.0], [-7.841, 4.158, 0.0], [-3.921, 4.158, 0.0], [0.0, 4.158, 0.0], [-11.762, 4.158, 0.0], [-3.921, 0.0, 1.96], [0.0, 0.0, 1.96], [-11.762, 0.0, 1.96], [-7.841, 0.0, 1.96], [-5.881, 1.386, 1.96], [-1.96, 1.386, 1.96], [-13.722, 1.386, 1.96], [-9.802, 1.386, 1.96], [-1.96, 2.772, 3.921], [-13.722, 2.772, 3.921], [-9.802, 2.772, 3.921], [-5.881, 2.772, 3.921], [-3.921, 4.158, 3.921], [0.0, 4.158, 3.921], [-11.762, 4.158, 3.921], [-7.841, 4.158, 3.921], [-0.037, -0.035, 5.959], [-11.753, -0.005, 5.842], [-7.793, -0.002, 5.893], [-3.942, -0.026, 5.993], [-1.986, 1.401, 5.911], [-13.755, 1.327, 5.81], [-9.768, 1.344, 5.818], [-5.856, 1.427, 5.928], [-9.758, 2.745, 7.731], [-11.76, 4.044, 7.688], [-13.77, 2.755, 7.69], [-1.981, 2.868, 7.831], [-7.853, 4.177, 7.854], [-5.914, 2.752, 7.96], [0.028, 4.17, 8.014], [-3.977, 4.227, 8.105], [-9.563, 1.13, 9.436], [-11.62, -0.024, 9.518], [-13.575, 1.291, 9.518], [-2.276, 1.574, 9.803], [-6.092, 1.389, 9.949], [-7.732, 5.056, 10.143], [-4.121, 0.121, 10.203], [-15.286, 5.279, 10.229], [-0.923, 0.632, 10.504], [-9.105, 4.22, 10.705], [-13.393, 2.438, 10.911], [-11.889, 4.708, 10.926], [-2.163, 2.974, 10.932], [-6.641, 4.295, 11.178], [-12.319, 3.339, 11.67], [-10.867, 2.524, 11.82], [-6.525, 2.787, 11.859], [-9.424, 3.316, 12.007], [-8.109, 2.403, 12.334], [-1.931, 2.861, 12.522], [-15.02, 4.586, 12.795], [-3.906, 0.038, 12.805], [-13.157, 3.832, 13.006], [-0.327, 2.943, 12.957], [-2.551, 1.447, 13.07], [-5.437, 2.692, 13.007], [-2.595, 4.238, 13.118], [-9.792, 4.274, 13.257], [-12.325, 0.716, 13.463], [-8.961, -0.026, 14.375], [-15.486, -0.052, 14.982], [-7.428, 1.637, 15.06], [-4.817, 0.118, 15.031], [-7.174, 4.298, 15.172], [-4.995, 2.849, 15.053], [-12.896, 4.22, 15.14], [-15.756, 2.842, 15.112], [-13.452, 1.628, 15.239], [-10.137, 3.339, 15.231], [-2.434, 1.487, 15.166], [-2.443, 4.27, 15.186], [-10.913, 0.679, 15.327], [-7.643, 1.573, 17.208], [-7.639, 4.35, 17.234], [-10.249, 2.981, 17.222], [-12.857, 1.581, 17.246], [-10.254, 0.221, 17.298], [-12.86, 4.35, 17.176], [-15.508, 2.928, 17.122], [-2.419, 1.538, 17.142], [-15.501, 0.171, 17.136], [-2.415, 4.323, 17.152], [-5.009, 2.938, 17.102], [-5.044, 0.169, 17.142], [-6.737, 0.187, 18.117], [-6.737, 2.954, 18.109], [-9.344, 1.588, 18.162], [-11.97, 0.191, 18.175], [-9.348, 4.359, 18.163], [-11.976, 2.97, 18.146], [-14.601, 1.554, 18.105], [-1.513, 0.163, 18.071], [-14.6, 4.335, 18.074], [-1.522, 2.933, 18.07], [-4.134, 1.552, 18.063], [-4.134, 4.328, 18.064], [-5.814, 4.336, 19.024], [-5.813, 1.571, 19.021], [-8.442, 0.199, 19.083], [-11.07, 4.345, 19.098], [-8.423, 2.971, 19.073], [-11.078, 1.594, 19.098], [-13.72, 0.165, 19.046], [-0.618, 4.321, 18.998], [-13.704, 2.959, 19.043], [-0.63, 1.55, 19.004], [-3.235, 0.167, 19.0], [-3.225, 2.939, 18.994], [-8.45, 2.953, 21.063], [-8.465, 0.178, 21.073], [-11.084, 4.336, 21.09], [-13.694, 2.953, 21.047], [-11.084, 1.566, 21.087], [-13.696, 0.173, 21.046], [-0.621, 4.336, 20.994], [-3.246, 2.954, 20.989], [-0.625, 1.57, 20.995], [-3.253, 0.178, 20.99], [-5.848, 4.336, 21.022], [-5.84, 1.563, 21.019], [-8.48, 2.939, 23.056], [-8.49, 0.157, 23.068], [-11.093, 4.324, 23.094], [-13.685, 2.954, 23.049], [-11.086, 1.544, 23.085], [-13.674, 0.179, 23.049], [-0.628, 4.351, 22.986], [-3.272, 2.975, 22.985], [-0.622, 1.594, 22.982], [-3.268, 0.193, 22.983], [-5.882, 4.339, 23.024], [-5.869, 1.56, 23.018], [-7.584, 1.546, 23.974], [-7.581, 4.322, 23.989], [-10.182, 2.93, 24.008], [-12.783, 1.55, 24.007], [-10.206, 0.161, 24.031], [-12.782, 4.345, 24.018], [-15.409, 2.97, 23.94], [-2.355, 1.59, 23.892], [-15.413, 0.199, 23.92], [-2.356, 4.356, 23.907], [-4.97, 2.953, 23.941], [-4.969, 0.179, 23.95], [-6.667, 0.164, 24.912], [-6.659, 2.927, 24.881], [-9.267, 1.552, 24.914], [-11.9, 0.171, 24.971], [-9.285, 4.299, 24.952], [-11.886, 2.93, 24.943], [-14.536, 1.583, 24.882], [-1.459, 0.22, 24.771], [-14.524, 4.368, 24.879], [-1.46, 2.969, 24.844], [-4.055, 1.57, 24.856], [-4.063, 4.346, 24.867]]}, "structure_relaxed_in_r2scan": {"lattice_angstrom": [[0.0, 5.545, 0.0], [-15.682, 0.0, 0.0], [-5.261, 1.166, 41.759]], "species": ["Pd", "Pd", "Pd", "Pd", "Pd", "Pd", "Pd", "Pd", "Pd", "Pd", "Pd", "Pd", "O", "O", "O", "O", "O", "O", "Ge", "O", "O", "Ge", "O", "Ge", "Si", "Si", "Si", "Si", "Ge", "O", "O", "O", "O", "Si", "Ge", "Si", "Ge", "Si", "Si", "Ge", "Ge", "Ge", "Ge", "Si", "Si", "Ge", "Si", "Si", "Ge", "Si", "Si", "Si", "Si", "Ge", "Ge", "Ge", "Ge", "Si", "Si", "Si", "Si", "Ge", "Ge", "Ge", "Ge", "Si", "Si", "Si", "Si", "Ge", "Ge", "Ge", "Ge", "Si", "Si", "Si", "Si", "Ge", "Ge", "Ge", "Ge", "Si", "Si", "Si", "Si", "Ge", "Ge", "Ge", "Ge", "Si", "Si", "Si", "Si", "Ge", "Ge", "Ge", "Ge", "Si", "Si", "Si", "Si", "Ge", "Ge", "Ge", "Ge", "Si", "Ge", "Si", "Si", "Ge", "Si", "Ge", "Ge", "Ge", "Si", "Ge", "Ge", "Ge", "Si", "Si", "Si", "O", "O", "O", "O", "O", "O", "Si", "O", "Si", "Si", "O", "Si", "Ge", "Ge", "O", "O", "O", "O", "O", "O", "Ge", "Ge", "Pd", "Pd", "Pd", "Pd", "Pd", "Pd", "Pd", "Pd", "Pd", "Pd", "Pd", "Pd", "O", "O", "O", "O", "O", "O", "O", "O", "O", "O", "O", "O", "Co", "Co", "Co", "Co", "Co", "Co", "Co", "Co", "Co", "Co", "Co", "Co", "O", "O", "O", "O", "O", "O", "O", "O", "O", "O", "O", "O", "Pd", "Pd", "Pd", "Pd", "Pd", "Pd", "Pd", "Pd", "Pd", "Pd", "Pd", "Pd", "O", "O", "O", "O", "O", "O", "O", "O", "O", "O", "O", "O", "Co", "Co", "Co", "Co", "Co", "Co", "Co", "Co", "Co", "Co", "Co", "Co", "O", "O", "O", "O", "O", "O", "O", "O", "O", "O", "O", "O"], "cartesian_positions_angstrom": [[-9.588, 3.365, -14.939], [-1.326, 1.646, -14.885], [-9.306, 0.618, -14.888], [-6.494, 1.487, -14.822], [-11.997, 4.688, -14.985], [-14.462, 0.445, -14.908], [-12.045, 1.894, -14.924], [-3.826, 2.982, -14.783], [-1.348, 4.444, -14.819], [-14.537, 3.231, -14.86], [-3.85, 0.225, -14.724], [-6.234, 4.142, -13.944], [-1.263, 1.456, -12.875], [-9.951, 3.566, -12.891], [-6.387, 1.23, -12.742], [-9.206, 0.888, -12.796], [-14.398, 0.524, -12.764], [-12.269, 2.19, -12.775], [-11.747, 4.06, -12.828], [-3.503, 3.045, -12.656], [-1.28, 4.198, -12.582], [-4.165, 4.857, -12.605], [-14.534, 3.312, -12.552], [-7.637, 5.411, -12.413], [-1.971, 2.693, -12.187], [-6.464, 2.764, -12.157], [-13.744, 1.925, -12.113], [-9.405, 2.319, -12.013], [-15.406, 4.783, -11.893], [-7.958, 2.763, -11.457], [-12.018, 4.513, -11.112], [-5.535, 2.82, -10.828], [-10.385, 2.242, -10.766], [-3.861, 0.012, -10.082], [-1.984, 1.576, -9.976], [-7.763, 0.112, -9.886], [-13.652, 1.39, -9.772], [-0.009, 0.161, -9.7], [-11.855, 5.343, -9.717], [-5.733, 1.428, -9.625], [-9.897, 1.119, -9.429], [-3.888, 4.252, -7.969], [-7.808, 4.14, -7.955], [-1.996, 2.785, -7.898], [-13.753, 2.762, -7.824], [-0.035, 4.155, -7.859], [-9.786, 2.744, -7.71], [-5.812, 2.828, -7.74], [-11.786, 4.058, -7.752], [-11.77, 0.002, -5.875], [-7.818, -0.03, -5.929], [-3.9, 0.006, -5.92], [-0.027, -0.007, -5.886], [-13.753, 1.365, -5.879], [-9.773, 1.347, -5.809], [-5.864, 1.38, -5.851], [-1.968, 1.414, -5.908], [-9.802, 2.772, -3.921], [-5.881, 2.772, -3.921], [-1.96, 2.772, -3.921], [-13.722, 2.772, -3.921], [-11.762, 4.158, -3.921], [-7.841, 4.158, -3.921], [-3.921, 4.158, -3.921], [0.0, 4.158, -3.921], [-7.841, 0.0, -1.96], [-3.921, 0.0, -1.96], [0.0, 0.0, -1.96], [-11.762, 0.0, -1.96], [-9.802, 1.386, -1.96], [-5.881, 1.386, -1.96], [-1.96, 1.386, -1.96], [-13.722, 1.386, -1.96], [-5.881, 2.772, 0.0], [-1.96, 2.772, 0.0], [-13.722, 2.772, 0.0], [-9.802, 2.772, 0.0], [-7.841, 4.158, 0.0], [-3.921, 4.158, 0.0], [0.0, 4.158, 0.0], [-11.762, 4.158, 0.0], [-3.921, 0.0, 1.96], [0.0, 0.0, 1.96], [-11.762, 0.0, 1.96], [-7.841, 0.0, 1.96], [-5.881, 1.386, 1.96], [-1.96, 1.386, 1.96], [-13.722, 1.386, 1.96], [-9.802, 1.386, 1.96], [-1.96, 2.772, 3.921], [-13.722, 2.772, 3.921], [-9.802, 2.772, 3.921], [-5.881, 2.772, 3.921], [-3.921, 4.158, 3.921], [0.0, 4.158, 3.921], [-11.762, 4.158, 3.921], [-7.841, 4.158, 3.921], [-0.034, -0.03, 5.951], [-11.765, -0.002, 5.839], [-7.795, 0.005, 5.879], [-3.942, -0.03, 5.988], [-1.987, 1.391, 5.894], [-13.759, 1.326, 5.792], [-9.778, 1.33, 5.81], [-5.857, 1.421, 5.916], [-9.771, 2.768, 7.709], [-11.78, 4.048, 7.692], [-13.786, 2.747, 7.663], [-1.952, 2.838, 7.811], [-7.854, 4.18, 7.832], [-5.918, 2.722, 7.95], [0.03, 4.184, 8.017], [-3.968, 4.193, 8.096], [-9.59, 1.056, 9.31], [-11.678, -0.006, 9.521], [-13.63, 1.283, 9.492], [-2.256, 1.564, 9.789], [-6.084, 1.342, 9.927], [-7.737, 5.097, 10.095], [-4.088, 0.112, 10.172], [-15.317, 5.291, 10.255], [-0.965, 0.603, 10.583], [-9.107, 4.322, 10.754], [-13.399, 2.52, 10.796], [-11.886, 4.778, 10.968], [-2.146, 2.978, 10.901], [-6.634, 4.271, 11.072], [-12.33, 3.356, 11.617], [-10.881, 2.533, 11.687], [-6.519, 2.782, 11.78], [-9.441, 3.296, 11.958], [-8.116, 2.374, 12.14], [-1.908, 2.858, 12.49], [-14.992, 4.555, 12.795], [-3.853, 0.033, 12.785], [-13.184, 3.791, 12.956], [-0.306, 2.925, 12.929], [-2.548, 1.458, 13.041], [-5.478, 2.711, 12.973], [-2.556, 4.238, 13.092], [-9.768, 4.106, 13.314], [-12.052, 0.676, 13.622], [-8.675, 0.069, 13.817], [-15.446, -0.073, 14.97], [-7.68, 1.741, 15.152], [-4.773, 0.119, 15.012], [-7.229, 4.475, 15.188], [-5.158, 2.841, 15.028], [-12.798, 4.249, 15.077], [-15.742, 2.811, 15.084], [-13.336, 1.599, 15.226], [-10.048, 3.403, 15.275], [-2.445, 1.502, 15.132], [-2.427, 4.268, 15.156], [-10.447, 0.695, 15.272], [-7.665, 1.593, 17.249], [-7.662, 4.365, 17.261], [-10.244, 3.001, 17.242], [-12.847, 1.592, 17.24], [-10.258, 0.229, 17.317], [-12.83, 4.373, 17.154], [-15.497, 2.93, 17.091], [-2.421, 1.546, 17.113], [-15.48, 0.18, 17.098], [-2.413, 4.328, 17.123], [-5.05, 2.946, 17.084], [-5.047, 0.176, 17.116], [-6.741, 0.198, 18.14], [-6.743, 2.97, 18.137], [-9.352, 1.603, 18.211], [-11.973, 0.206, 18.183], [-9.352, 4.375, 18.212], [-11.977, 2.987, 18.157], [-14.594, 1.565, 18.09], [-1.512, 0.171, 18.049], [-14.594, 4.347, 18.056], [-1.52, 2.94, 18.05], [-4.14, 1.563, 18.047], [-4.14, 4.336, 18.047], [-5.808, 4.349, 19.033], [-5.806, 1.582, 19.03], [-8.439, 0.214, 19.125], [-11.091, 4.362, 19.122], [-8.43, 2.987, 19.114], [-11.099, 1.607, 19.126], [-13.727, 0.176, 19.045], [-0.617, 4.329, 18.982], [-13.717, 2.971, 19.04], [-0.629, 1.558, 18.987], [-3.236, 0.175, 18.984], [-3.234, 2.947, 18.981], [-8.451, 2.963, 21.092], [-8.461, 0.186, 21.104], [-11.105, 4.349, 21.111], [-13.704, 2.966, 21.049], [-11.098, 1.578, 21.107], [-13.705, 0.183, 21.049], [-0.623, 4.345, 20.982], [-3.251, 2.962, 20.98], [-0.624, 1.578, 20.983], [-3.256, 0.184, 20.978], [-5.839, 4.344, 21.03], [-5.83, 1.57, 21.027], [-8.481, 2.942, 23.081], [-8.491, 0.158, 23.094], [-11.097, 4.331, 23.111], [-13.683, 2.963, 23.053], [-11.085, 1.549, 23.102], [-13.675, 0.186, 23.052], [-0.632, 4.357, 22.973], [-3.276, 2.978, 22.978], [-0.626, 1.6, 22.97], [-3.275, 0.196, 22.971], [-5.882, 4.341, 23.03], [-5.872, 1.562, 23.024], [-7.585, 1.55, 23.994], [-7.58, 4.324, 24.009], [-10.184, 2.935, 24.03], [-12.786, 1.559, 24.018], [-10.21, 0.168, 24.051], [-12.786, 4.356, 24.032], [-15.418, 2.976, 23.933], [-2.361, 1.593, 23.883], [-15.422, 0.207, 23.916], [-2.366, 4.36, 23.898], [-4.974, 2.956, 23.946], [-4.972, 0.182, 23.951], [-6.662, 0.166, 24.934], [-6.656, 2.929, 24.903], [-9.273, 1.552, 24.95], [-11.911, 0.178, 25.001], [-9.283, 4.304, 24.985], [-11.886, 2.935, 24.972], [-14.539, 1.592, 24.894], [-1.476, 0.225, 24.777], [-14.562, 4.374, 24.883], [-1.476, 2.975, 24.844], [-4.057, 1.572, 24.866], [-4.07, 4.348, 24.879]]}}, {"contact_face": "(0001)", "contact_strains_percent": [4.4, -5.9], "area_angstrom2": 108.7, "formula": "Co32Ge69O99Pd48Si70", "electron_barrier_eV": 0.38, "hole_barrier_eV": 0.65, "interface_energy_J_per_m2": -3.56, "rough_electron_barriers_at_the_semiconductors_upper_and_lower_faces_from_the_field_in_its_middle_eV": [0.88, -0.11], "k_mesh": [4, 2, 1], "largest_force_eV_per_angstrom": 0.049, "relaxation_settled": true, "thickest_mixed_layer_angstrom": 2.8, "contact_atoms": 179, "contact_atoms_over_3.6_angstrom_from_the_semiconductors": 112, "structure_from_the_learned_potential": {"lattice_angstrom": [[-7.841, 5.545, 0.0], [-3.921, -11.089, 0.0], [-0.332, 6.081, 43.644]], "species": ["Pd", "Pd", "Pd", "Pd", "Pd", "Pd", "Pd", "Pd", "Pd", "Pd", "Pd", "Pd", "Pd", "Pd", "Pd", "Pd", "Ge", "O", "O", "O", "O", "O", "O", "O", "O", "O", "Si", "Si", "O", "O", "O", "O", "Ge", "Si", "Si", "Ge", "Ge", "Ge", "Si", "O", "O", "O", "O", "O", "Si", "Ge", "Si", "Si", "Ge", "Ge", "Si", "Ge", "Si", "Ge", "Si", "Ge", "Si", "Si", "Ge", "Si", "Ge", "Ge", "Ge", "Si", "Si", "Si", "Si", "Si", "Si", "Ge", "Ge", "Ge", "Ge", "Ge", "Si", "Si", "Si", "Si", "Si", "Ge", "Ge", "Ge", "Ge", "Ge", "Si", "Si", "Si", "Si", "Si", "Ge", "Ge", "Ge", "Ge", "Ge", "Si", "Si", "Si", "Si", "Si", "Ge", "Ge", "Ge", "Ge", "Ge", "Si", "Si", "Si", "Si", "Si", "Ge", "Ge", "Ge", "Ge", "Ge", "Si", "Si", "Si", "Si", "Si", "Ge", "Ge", "Ge", "Ge", "Ge", "Si", "Si", "Si", "Si", "Si", "Ge", "Ge", "Ge", "Ge", "Ge", "Ge", "Ge", "Si", "Si", "Ge", "Ge", "Si", "Si", "Ge", "Si", "Si", "Ge", "Ge", "Si", "Si", "Ge", "Si", "Ge", "Si", "Ge", "Si", "Ge", "Ge", "Si", "Si", "Ge", "Ge", "O", "Si", "Si", "O", "O", "Ge", "O", "O", "O", "O", "Si", "Si", "Si", "Si", "Si", "Ge", "Ge", "Ge", "O", "O", "O", "O", "O", "O", "O", "O", "O", "O", "Ge", "Pd", "Pd", "Pd", "Pd", "Pd", "Pd", "Pd", "Pd", "Pd", "Pd", "Pd", "Pd", "Pd", "Pd", "Pd", "Pd", "O", "O", "O", "O", "O", "O", "O", "O", "O", "O", "O", "O", "O", "O", "O", "O", "Co", "Co", "Co", "Co", "Co", "Co", "Co", "Co", "Co", "Co", "Co", "Co", "Co", "Co", "Co", "Co", "O", "O", "O", "O", "O", "O", "O", "O", "O", "O", "O", "O", "O", "O", "O", "O", "Pd", "Pd", "Pd", "Pd", "Pd", "Pd", "Pd", "Pd", "Pd", "Pd", "Pd", "Pd", "Pd", "Pd", "Pd", "Pd", "O", "O", "O", "O", "O", "O", "O", "O", "O", "O", "O", "O", "O", "O", "O", "O", "Co", "Co", "Co", "Co", "Co", "Co", "Co", "Co", "Co", "Co", "Co", "Co", "Co", "Co", "Co", "Co", "O", "O", "O", "O", "O", "O", "O", "O", "O", "O", "O", "O", "O", "O", "O", "O"], "cartesian_positions_angstrom": [[-2.71, -1.947, -15.043], [-8.784, 1.507, -15.028], [-7.826, 4.245, -15.021], [-4.412, 0.127, -15.02], [-3.616, -4.68, -14.969], [-1.672, 0.754, -14.991], [-9.025, -6.162, -14.973], [-10.728, -4.081, -14.936], [-7.314, -8.229, -14.912], [-6.339, -5.426, -14.873], [-5.415, -2.633, -14.908], [-8.051, -3.368, -14.89], [-7.138, -0.61, -14.948], [-9.788, -1.314, -14.845], [-6.093, 2.243, -14.852], [-4.645, -7.531, -14.591], [-6.565, 0.608, -13.084], [-8.715, 1.531, -13.006], [-4.557, 0.21, -12.998], [-2.821, -2.0, -12.968], [-3.479, -4.565, -12.875], [-7.643, 4.103, -12.905], [-1.493, 0.785, -12.87], [-9.088, -6.468, -12.859], [-6.318, -5.428, -12.809], [-10.625, -4.184, -12.806], [-6.17, 3.253, -12.768], [-5.535, -8.627, -12.73], [-7.119, -8.159, -12.69], [-5.571, -2.365, -12.679], [-8.076, -3.299, -12.568], [-10.052, -1.57, -12.516], [-3.987, -6.312, -12.469], [-2.273, -3.497, -12.472], [-9.649, -3.075, -12.044], [-4.215, -1.248, -12.069], [-3.928, -10.99, -12.052], [-7.487, -6.456, -11.999], [-6.787, -2.753, -11.649], [-5.958, 2.83, -11.187], [-5.04, -8.437, -11.151], [-7.44, -1.405, -10.941], [-2.198, -3.164, -10.895], [-2.835, 0.673, -10.294], [-4.067, -5.653, -9.997], [-6.015, 1.44, -9.965], [-7.796, -0.173, -9.873], [-4.174, -0.143, -9.916], [-5.912, -4.107, -9.831], [-9.606, -4.026, -9.8], [-7.766, -5.556, -9.758], [-5.434, -9.409, -9.66], [-11.513, -5.405, -9.686], [-2.045, -4.462, -9.646], [-5.894, 2.685, -7.903], [-3.922, -6.869, -7.897], [-1.974, -2.853, -7.858], [-5.895, -2.806, -7.824], [-3.943, -1.442, -7.89], [-9.754, -2.684, -7.844], [-7.835, 4.082, -7.89], [-7.902, -6.956, -7.843], [-7.779, -1.335, -7.783], [-5.88, -8.197, -7.703], [-3.916, -0.031, -5.922], [-7.869, -5.543, -5.888], [0.011, -0.022, -5.922], [-3.907, -5.535, -5.895], [-7.83, 0.026, -5.85], [-5.884, -4.182, -5.871], [-5.863, 1.378, -5.885], [-1.952, -4.146, -5.852], [-1.956, 1.357, -5.869], [-9.81, -4.134, -5.907], [-5.881, -8.317, -3.921], [-5.881, -2.772, -3.921], [-9.802, -2.772, -3.921], [-1.96, -2.772, -3.921], [-5.881, 2.772, -3.921], [-3.921, -1.386, -3.921], [-7.841, -6.931, -3.921], [-7.841, 4.158, -3.921], [-3.921, -6.931, -3.921], [-7.841, -1.386, -3.921], [-3.921, -5.545, -1.96], [-3.921, 0.0, -1.96], [-7.841, 0.0, -1.96], [-11.762, -5.545, -1.96], [-7.841, -5.545, -1.96], [-1.96, 1.386, -1.96], [-5.881, -4.158, -1.96], [-9.802, -4.158, -1.96], [-1.96, -4.158, -1.96], [-5.881, 1.386, -1.96], [-1.96, -2.772, 0.0], [-5.881, -8.317, 0.0], [-5.881, 2.772, 0.0], [-9.802, -2.772, 0.0], [-5.881, -2.772, 0.0], [-3.921, -6.931, 0.0], [-3.921, -1.386, 0.0], [-7.841, -1.386, 0.0], [-7.841, 4.158, 0.0], [-7.841, -6.931, 0.0], [-11.762, -5.545, 1.96], [-3.921, -5.545, 1.96], [-7.841, -5.545, 1.96], [-7.841, 0.0, 1.96], [-3.921, 0.0, 1.96], [-1.96, -4.158, 1.96], [-1.96, 1.386, 1.96], [-5.881, 1.386, 1.96], [-9.802, -4.158, 1.96], [-5.881, -4.158, 1.96], [-9.802, -2.772, 3.921], [-1.96, -2.772, 3.921], [-5.881, -2.772, 3.921], [-5.881, 2.772, 3.921], [-5.881, -8.317, 3.921], [-7.841, 4.158, 3.921], [-3.921, -6.931, 3.921], [-7.841, -6.931, 3.921], [-7.841, -1.386, 3.921], [-3.921, -1.386, 3.921], [-7.874, -0.024, 5.913], [0.012, -0.014, 5.902], [-3.929, 0.037, 5.838], [-7.855, -5.531, 5.859], [-3.897, -5.57, 5.916], [-9.811, -4.144, 5.924], [-1.959, -4.143, 5.913], [-5.872, -4.169, 5.882], [-5.92, 1.397, 5.896], [-1.933, 1.367, 5.836], [-7.831, -6.975, 7.757], [-3.915, -1.36, 7.76], [-5.852, -8.328, 7.768], [-5.9, -2.719, 7.801], [-7.916, -1.415, 7.893], [-3.869, -6.95, 7.91], [-5.935, 2.79, 7.87], [-1.951, -2.736, 7.889], [-7.873, 4.229, 7.933], [-9.795, -2.913, 8.021], [-3.961, 0.066, 9.663], [-5.997, 1.309, 9.742], [-5.853, -4.071, 9.742], [-3.844, -5.381, 9.781], [-7.518, -5.769, 9.782], [-5.951, -9.582, 9.798], [-7.936, -0.095, 9.911], [-1.92, -4.039, 9.926], [-0.094, 0.003, 10.004], [-9.702, -4.429, 10.023], [-6.114, -7.455, 11.003], [-4.128, -1.317, 11.57], [-3.848, -6.768, 11.688], [-6.066, -2.696, 11.717], [-6.422, 2.458, 11.775], [-8.139, 4.057, 11.945], [-8.098, -1.428, 11.943], [-5.226, 3.489, 12.079], [-10.242, -3.174, 12.034], [-2.27, -2.775, 12.047], [-3.883, -9.519, 12.577], [-4.41, 0.124, 12.617], [-7.598, -7.068, 12.756], [-7.773, -5.268, 12.851], [-6.839, 1.38, 12.9], [-5.693, -3.663, 13.015], [-2.486, 1.552, 13.536], [-7.439, 0.118, 13.768], [-4.843, -9.38, 13.873], [-6.74, -4.54, 13.908], [-3.803, 0.603, 14.027], [-3.454, -6.602, 14.118], [-2.268, -3.562, 14.5], [-9.519, -3.534, 14.503], [-7.627, 4.351, 14.527], [-4.46, -7.915, 14.612], [-8.583, 0.916, 14.689], [-9.837, -1.655, 14.693], [-4.807, 1.726, 14.726], [-7.668, -3.46, 14.747], [-3.45, -5.084, 14.749], [-6.474, -0.674, 14.751], [-6.048, -5.657, 14.803], [-4.504, -10.618, 14.872], [-3.364, -0.611, 14.938], [-7.868, -7.688, 15.015], [-2.192, -2.558, 16.684], [-10.159, -4.283, 16.697], [-7.341, 3.776, 16.724], [-8.684, -6.494, 16.774], [-6.78, -8.533, 16.869], [-4.904, -3.004, 16.81], [-6.521, -0.879, 16.77], [-5.444, 1.71, 16.815], [-8.317, 1.018, 16.795], [-4.228, -7.878, 16.825], [-9.388, -1.591, 16.81], [-5.969, -5.758, 16.836], [-7.554, -3.606, 16.842], [-3.3, -5.144, 16.853], [-3.713, -0.371, 16.892], [-1.065, 0.458, 16.893], [-6.84, -8.612, 18.945], [-3.896, -0.283, 18.869], [-1.217, 0.41, 18.863], [-4.885, -3.042, 18.864], [-2.186, -2.351, 18.825], [-7.328, 3.86, 18.834], [-8.573, -6.506, 18.894], [-5.891, -5.824, 18.833], [-3.188, -5.126, 18.831], [-8.302, 1.106, 18.804], [-5.607, 1.794, 18.834], [-4.165, -7.903, 18.83], [-9.286, -1.652, 18.808], [-6.58, -0.972, 18.8], [-10.279, -4.448, 18.823], [-7.579, -3.729, 18.828], [-7.052, -6.979, 19.835], [-4.1, 1.333, 19.841], [-5.321, -9.066, 19.836], [-5.082, -1.434, 19.813], [-2.382, -0.754, 19.821], [-11.445, -5.602, 19.797], [-8.767, -4.894, 19.806], [-6.065, -4.2, 19.803], [-3.363, -3.506, 19.802], [-8.507, 2.721, 19.791], [-5.818, 3.415, 19.814], [-4.355, -6.283, 19.792], [-9.489, -0.043, 19.778], [-6.79, 0.64, 19.786], [-10.468, -2.822, 19.774], [-7.771, -2.116, 19.78], [-7.238, -5.343, 20.773], [-4.302, 2.956, 20.801], [-5.508, -7.434, 20.778], [-5.289, 0.174, 20.791], [-2.573, 0.867, 20.804], [-3.774, -9.52, 20.76], [-8.952, -3.256, 20.753], [-6.267, -2.584, 20.775], [-3.558, -1.902, 20.791], [-0.853, -1.217, 20.773], [-9.933, -6.053, 20.771], [-4.545, -4.672, 20.767], [-1.843, -3.983, 20.762], [-6.992, 2.246, 20.767], [-2.823, -6.739, 20.746], [-7.971, -0.504, 20.754], [-2.599, 0.862, 22.786], [-3.573, -1.902, 22.794], [-0.877, -1.222, 22.767], [-4.553, -4.662, 22.763], [-1.855, -3.978, 22.766], [-7.004, 2.241, 22.768], [-4.316, 2.946, 22.78], [-5.531, -7.439, 22.758], [-2.833, -6.737, 22.746], [-7.978, -0.506, 22.768], [-5.294, 0.168, 22.795], [-3.81, -9.522, 22.746], [-8.96, -3.263, 22.748], [-6.268, -2.582, 22.779], [-9.946, -6.064, 22.755], [-7.252, -5.351, 22.756], [-2.632, 0.858, 24.775], [-3.588, -1.897, 24.806], [-0.9, -1.225, 24.765], [-4.561, -4.65, 24.759], [-1.862, -3.97, 24.774], [-7.013, 2.236, 24.773], [-4.336, 2.941, 24.768], [-5.552, -7.445, 24.739], [-2.84, -6.739, 24.744], [-7.978, -0.51, 24.78], [-5.301, 0.167, 24.808], [-3.844, -9.528, 24.729], [-8.972, -3.271, 24.743], [-6.274, -2.576, 24.785], [-9.96, -6.072, 24.739], [-7.27, -5.358, 24.742], [-6.726, -8.605, 25.714], [-3.788, -0.296, 25.786], [-1.093, 0.401, 25.712], [-4.762, -3.039, 25.768], [-2.062, -2.361, 25.767], [-7.209, 3.868, 25.721], [-8.444, -6.521, 25.713], [-5.743, -5.821, 25.699], [-3.043, -5.125, 25.727], [-8.182, 1.102, 25.753], [-5.502, 1.79, 25.759], [-4.022, -7.91, 25.697], [-9.17, -1.67, 25.728], [-6.467, -0.976, 25.787], [-10.16, -4.442, 25.687], [-7.462, -3.742, 25.722], [-6.91, -6.973, 26.644], [-3.975, 1.342, 26.707], [-5.192, -9.062, 26.65], [-4.956, -1.44, 26.796], [-2.248, -0.74, 26.742], [-11.331, -5.605, 26.616], [-8.64, -4.898, 26.654], [-5.948, -4.218, 26.679], [-3.24, -3.518, 26.719], [-8.377, 2.72, 26.72], [-5.692, 3.421, 26.71], [-4.227, -6.291, 26.652], [-9.364, -0.045, 26.69], [-6.668, 0.646, 26.752], [-10.35, -2.833, 26.667], [-7.662, -2.142, 26.719]]}, "structure_relaxed_in_r2scan": {"lattice_angstrom": [[-7.841, 5.545, 0.0], [-3.921, -11.089, 0.0], [-0.352, 6.072, 43.633]], "species": ["Pd", "Pd", "Pd", "Pd", "Pd", "Pd", "Pd", "Pd", "Pd", "Pd", "Pd", "Pd", "Pd", "Pd", "Pd", "Pd", "Ge", "O", "O", "O", "O", "O", "O", "O", "O", "O", "Si", "Si", "O", "O", "O", "O", "Ge", "Si", "Si", "Ge", "Ge", "Ge", "Si", "O", "O", "O", "O", "O", "Si", "Ge", "Si", "Si", "Ge", "Ge", "Si", "Ge", "Si", "Ge", "Si", "Ge", "Si", "Si", "Ge", "Si", "Ge", "Ge", "Ge", "Si", "Si", "Si", "Si", "Si", "Si", "Ge", "Ge", "Ge", "Ge", "Ge", "Si", "Si", "Si", "Si", "Si", "Ge", "Ge", "Ge", "Ge", "Ge", "Si", "Si", "Si", "Si", "Si", "Ge", "Ge", "Ge", "Ge", "Ge", "Si", "Si", "Si", "Si", "Si", "Ge", "Ge", "Ge", "Ge", "Ge", "Si", "Si", "Si", "Si", "Si", "Ge", "Ge", "Ge", "Ge", "Ge", "Si", "Si", "Si", "Si", "Si", "Ge", "Ge", "Ge", "Ge", "Ge", "Si", "Si", "Si", "Si", "Si", "Ge", "Ge", "Ge", "Ge", "Ge", "Ge", "Ge", "Si", "Si", "Ge", "Ge", "Si", "Si", "Ge", "Si", "Si", "Ge", "Ge", "Si", "Si", "Ge", "Si", "Ge", "Si", "Ge", "Si", "Ge", "Ge", "Si", "Si", "Ge", "Ge", "O", "Si", "Si", "O", "O", "Ge", "O", "O", "O", "O", "Si", "Si", "Si", "Si", "Si", "Ge", "Ge", "Ge", "O", "O", "O", "O", "O", "O", "O", "O", "O", "O", "Ge", "Pd", "Pd", "Pd", "Pd", "Pd", "Pd", "Pd", "Pd", "Pd", "Pd", "Pd", "Pd", "Pd", "Pd", "Pd", "Pd", "O", "O", "O", "O", "O", "O", "O", "O", "O", "O", "O", "O", "O", "O", "O", "O", "Co", "Co", "Co", "Co", "Co", "Co", "Co", "Co", "Co", "Co", "Co", "Co", "Co", "Co", "Co", "Co", "O", "O", "O", "O", "O", "O", "O", "O", "O", "O", "O", "O", "O", "O", "O", "O", "Pd", "Pd", "Pd", "Pd", "Pd", "Pd", "Pd", "Pd", "Pd", "Pd", "Pd", "Pd", "Pd", "Pd", "Pd", "Pd", "O", "O", "O", "O", "O", "O", "O", "O", "O", "O", "O", "O", "O", "O", "O", "O", "Co", "Co", "Co", "Co", "Co", "Co", "Co", "Co", "Co", "Co", "Co", "Co", "Co", "Co", "Co", "Co", "O", "O", "O", "O", "O", "O", "O", "O", "O", "O", "O", "O", "O", "O", "O", "O"], "cartesian_positions_angstrom": [[-2.716, -1.924, -15.014], [-8.809, 1.519, -15.002], [-7.835, 4.251, -14.988], [-4.404, 0.15, -14.985], [-3.627, -4.66, -14.932], [-1.664, 0.771, -14.959], [-9.04, -6.17, -14.945], [-10.728, -4.061, -14.908], [-7.328, -8.22, -14.868], [-6.354, -5.411, -14.854], [-5.426, -2.588, -14.89], [-8.054, -3.333, -14.87], [-7.07, -0.482, -14.913], [-9.759, -1.272, -14.825], [-6.12, 2.237, -14.807], [-4.647, -7.524, -14.468], [-6.626, 0.601, -12.923], [-8.712, 1.553, -12.985], [-4.56, 0.223, -12.985], [-2.812, -1.984, -12.941], [-3.464, -4.546, -12.83], [-7.667, 4.133, -12.874], [-1.514, 0.789, -12.838], [-9.109, -6.448, -12.842], [-6.367, -5.391, -12.788], [-10.639, -4.179, -12.769], [-6.2, 3.279, -12.739], [-5.576, -8.628, -12.697], [-7.156, -8.148, -12.629], [-5.556, -2.368, -12.668], [-8.076, -3.3, -12.563], [-10.019, -1.558, -12.414], [-3.936, -6.31, -12.426], [-2.268, -3.475, -12.441], [-9.642, -3.084, -12.03], [-4.218, -1.232, -12.076], [-3.958, -10.966, -12.023], [-7.509, -6.44, -12.001], [-6.773, -2.78, -11.652], [-5.992, 2.903, -11.139], [-5.054, -8.428, -11.124], [-7.425, -1.464, -10.888], [-2.182, -3.154, -10.865], [-2.822, 0.668, -10.324], [-4.054, -5.632, -9.975], [-6.03, 1.406, -10.032], [-7.776, -0.196, -9.865], [-4.161, -0.14, -9.925], [-5.913, -4.114, -9.832], [-9.609, -4.023, -9.795], [-7.771, -5.568, -9.753], [-5.446, -9.408, -9.643], [-11.526, -5.402, -9.656], [-2.009, -4.472, -9.638], [-5.885, 2.676, -7.935], [-3.926, -6.879, -7.892], [-1.957, -2.86, -7.84], [-5.903, -2.807, -7.823], [-3.94, -1.446, -7.895], [-9.761, -2.701, -7.817], [-7.822, 4.07, -7.878], [-7.915, -6.949, -7.829], [-7.794, -1.344, -7.77], [-5.903, -8.2, -7.694], [-3.923, -0.036, -5.919], [-7.862, -5.538, -5.88], [0.009, -0.024, -5.919], [-3.905, -5.537, -5.89], [-7.825, 0.028, -5.842], [-5.879, -4.178, -5.873], [-5.863, 1.384, -5.9], [-1.951, -4.152, -5.842], [-1.963, 1.349, -5.868], [-9.814, -4.144, -5.894], [-5.881, -8.317, -3.921], [-5.881, -2.772, -3.921], [-9.802, -2.772, -3.921], [-1.96, -2.772, -3.921], [-5.881, 2.772, -3.921], [-3.921, -1.386, -3.921], [-7.841, -6.931, -3.921], [-7.841, 4.158, -3.921], [-3.921, -6.931, -3.921], [-7.841, -1.386, -3.921], [-3.921, -5.545, -1.96], [-3.921, 0.0, -1.96], [-7.841, 0.0, -1.96], [-11.762, -5.545, -1.96], [-7.841, -5.545, -1.96], [-1.96, 1.386, -1.96], [-5.881, -4.158, -1.96], [-9.802, -4.158, -1.96], [-1.96, -4.158, -1.96], [-5.881, 1.386, -1.96], [-1.96, -2.772, 0.0], [-5.881, -8.317, 0.0], [-5.881, 2.772, 0.0], [-9.802, -2.772, 0.0], [-5.881, -2.772, 0.0], [-3.921, -6.931, 0.0], [-3.921, -1.386, 0.0], [-7.841, -1.386, 0.0], [-7.841, 4.158, 0.0], [-7.841, -6.931, 0.0], [-11.762, -5.545, 1.96], [-3.921, -5.545, 1.96], [-7.841, -5.545, 1.96], [-7.841, 0.0, 1.96], [-3.921, 0.0, 1.96], [-1.96, -4.158, 1.96], [-1.96, 1.386, 1.96], [-5.881, 1.386, 1.96], [-9.802, -4.158, 1.96], [-5.881, -4.158, 1.96], [-9.802, -2.772, 3.921], [-1.96, -2.772, 3.921], [-5.881, -2.772, 3.921], [-5.881, 2.772, 3.921], [-5.881, -8.317, 3.921], [-7.841, 4.158, 3.921], [-3.921, -6.931, 3.921], [-7.841, -6.931, 3.921], [-7.841, -1.386, 3.921], [-3.921, -1.386, 3.921], [-7.871, -0.023, 5.909], [0.013, -0.005, 5.892], [-3.927, 0.038, 5.836], [-7.853, -5.531, 5.858], [-3.899, -5.568, 5.919], [-9.81, -4.147, 5.919], [-1.962, -4.15, 5.909], [-5.874, -4.165, 5.888], [-5.919, 1.395, 5.892], [-1.934, 1.369, 5.833], [-7.834, -6.975, 7.748], [-3.914, -1.36, 7.751], [-5.86, -8.327, 7.754], [-5.894, -2.713, 7.806], [-7.912, -1.408, 7.891], [-3.878, -6.954, 7.919], [-5.935, 2.792, 7.857], [-1.954, -2.731, 7.872], [-7.879, 4.22, 7.908], [-9.787, -2.909, 8.007], [-3.944, 0.07, 9.641], [-5.971, 1.326, 9.748], [-5.849, -4.065, 9.753], [-3.838, -5.381, 9.793], [-7.522, -5.756, 9.76], [-5.944, -9.574, 9.786], [-7.919, -0.084, 9.9], [-1.915, -4.041, 9.904], [-0.091, 0.012, 9.965], [-9.682, -4.436, 10.024], [-6.13, -7.463, 10.992], [-4.153, -1.308, 11.543], [-3.857, -6.791, 11.689], [-6.065, -2.682, 11.716], [-6.412, 2.475, 11.775], [-8.148, 4.055, 11.895], [-8.116, -1.433, 11.943], [-5.285, 3.558, 12.171], [-10.24, -3.156, 12.0], [-2.295, -2.766, 12.028], [-3.875, -9.524, 12.566], [-4.416, 0.132, 12.597], [-7.587, -7.081, 12.741], [-7.715, -5.27, 12.818], [-6.831, 1.382, 12.888], [-5.675, -3.631, 13.022], [-2.486, 1.548, 13.508], [-7.422, 0.108, 13.74], [-4.846, -9.373, 13.848], [-6.712, -4.535, 13.89], [-3.811, 0.613, 14.001], [-3.446, -6.609, 14.104], [-2.243, -3.575, 14.461], [-9.504, -3.561, 14.448], [-7.62, 4.382, 14.474], [-4.451, -7.916, 14.599], [-8.575, 0.899, 14.663], [-9.83, -1.676, 14.675], [-4.814, 1.739, 14.699], [-7.666, -3.479, 14.736], [-3.415, -5.085, 14.723], [-6.458, -0.669, 14.738], [-6.007, -5.634, 14.799], [-4.529, -10.623, 14.841], [-3.376, -0.6, 14.912], [-7.809, -7.705, 14.988], [-2.185, -2.572, 16.66], [-10.131, -4.287, 16.66], [-7.332, 3.788, 16.688], [-8.659, -6.534, 16.756], [-6.789, -8.499, 16.872], [-4.888, -2.977, 16.771], [-6.504, -0.855, 16.748], [-5.409, 1.707, 16.777], [-8.314, 1.014, 16.761], [-4.23, -7.894, 16.798], [-9.399, -1.598, 16.775], [-5.962, -5.742, 16.821], [-7.549, -3.608, 16.817], [-3.296, -5.134, 16.825], [-3.674, -0.376, 16.86], [-1.036, 0.461, 16.858], [-6.826, -8.615, 18.932], [-3.88, -0.281, 18.844], [-1.199, 0.412, 18.835], [-4.876, -3.044, 18.828], [-2.175, -2.355, 18.792], [-7.312, 3.862, 18.806], [-8.56, -6.506, 18.879], [-5.883, -5.825, 18.82], [-3.181, -5.126, 18.805], [-8.295, 1.103, 18.77], [-5.593, 1.795, 18.798], [-4.155, -7.906, 18.805], [-9.284, -1.654, 18.775], [-6.57, -0.971, 18.774], [-10.262, -4.45, 18.801], [-7.571, -3.73, 18.802], [-7.045, -6.982, 19.835], [-4.09, 1.333, 19.829], [-5.313, -9.068, 19.83], [-5.074, -1.433, 19.791], [-2.373, -0.755, 19.802], [-11.432, -5.602, 19.783], [-8.76, -4.9, 19.801], [-6.06, -4.2, 19.787], [-3.355, -3.506, 19.781], [-8.498, 2.722, 19.768], [-5.808, 3.418, 19.801], [-4.347, -6.284, 19.78], [-9.483, -0.043, 19.758], [-6.784, 0.639, 19.764], [-10.46, -2.826, 19.762], [-7.766, -2.115, 19.761], [-7.235, -5.342, 20.77], [-4.303, 2.951, 20.798], [-5.503, -7.437, 20.775], [-5.289, 0.172, 20.774], [-2.57, 0.858, 20.797], [-3.767, -9.525, 20.753], [-8.946, -3.253, 20.745], [-6.263, -2.581, 20.759], [-3.555, -1.904, 20.773], [-0.849, -1.222, 20.759], [-9.931, -6.058, 20.769], [-4.542, -4.667, 20.757], [-1.838, -3.982, 20.748], [-6.993, 2.241, 20.753], [-2.819, -6.741, 20.737], [-7.969, -0.503, 20.74], [-2.599, 0.864, 22.781], [-3.573, -1.9, 22.778], [-0.88, -1.222, 22.757], [-4.554, -4.66, 22.757], [-1.856, -3.977, 22.758], [-7.009, 2.24, 22.761], [-4.319, 2.947, 22.78], [-5.531, -7.436, 22.758], [-2.834, -6.736, 22.742], [-7.982, -0.505, 22.759], [-5.297, 0.171, 22.781], [-3.807, -9.518, 22.743], [-8.961, -3.258, 22.745], [-6.269, -2.578, 22.767], [-9.947, -6.061, 22.754], [-7.251, -5.347, 22.755], [-2.636, 0.866, 24.773], [-3.589, -1.891, 24.792], [-0.906, -1.22, 24.758], [-4.565, -4.648, 24.758], [-1.867, -3.968, 24.771], [-7.024, 2.241, 24.773], [-4.344, 2.947, 24.773], [-5.557, -7.44, 24.745], [-2.846, -6.738, 24.746], [-7.989, -0.507, 24.776], [-5.308, 0.174, 24.795], [-3.844, -9.521, 24.73], [-8.976, -3.267, 24.746], [-6.278, -2.57, 24.778], [-9.966, -6.064, 24.742], [-7.271, -5.351, 24.745], [-6.738, -8.601, 25.721], [-3.798, -0.291, 25.777], [-1.099, 0.405, 25.709], [-4.766, -3.028, 25.761], [-2.07, -2.355, 25.762], [-7.222, 3.878, 25.723], [-8.454, -6.512, 25.718], [-5.751, -5.815, 25.707], [-3.051, -5.122, 25.73], [-8.194, 1.106, 25.757], [-5.514, 1.795, 25.761], [-4.032, -7.907, 25.703], [-9.18, -1.668, 25.735], [-6.474, -0.971, 25.781], [-10.169, -4.439, 25.696], [-7.468, -3.735, 25.726], [-6.926, -6.965, 26.662], [-3.995, 1.338, 26.722], [-5.21, -9.064, 26.659], [-4.967, -1.435, 26.785], [-2.261, -0.735, 26.747], [-11.348, -5.605, 26.636], [-8.651, -4.887, 26.667], [-5.954, -4.202, 26.696], [-3.25, -3.511, 26.729], [-8.392, 2.729, 26.74], [-5.711, 3.428, 26.726], [-4.239, -6.288, 26.671], [-9.379, -0.046, 26.709], [-6.682, 0.648, 26.761], [-10.365, -2.826, 26.694], [-7.668, -2.136, 26.738]]}}], "notes_on_the_results": {"notes": ["at electron barriers under 0.13 eV the Fermi level is inside r²SCAN's own conduction band, whose electrons may hold the barrier up", "in all of its cells the two crystals have mixed, so the interface isn't abrupt: the barrier there is that of the mixed layer found, and not of the contact's own crystal and face, and the interface energy includes the heat of that reaction, as far as this thin cell and short search let it go", "the search could add or remove atoms at the chemical potentials given, as if from a reservoir, and the interface energy includes what that gained; had the two crystals been their only source, with pure elements left over, the same cells would give −1.60 J/m², or less if those elements reacted in turn"]}, "run_times": ["structure search with the learned potential PET-MAD, 3 runs (239 to 318 atoms): 1,664 to 2,088 s each on 16 vCPUs (AMD EPYC).", "r²SCAN relaxation in our DFT code (239 atoms): 1,299 s on 16 vCPUs (Intel Xeon).", "r²SCAN single point in our DFT code (239 atoms): 412 s on 60 vCPUs (AMD EPYC).", "r²SCAN relaxation in our DFT code (318 atoms): 821 s on 60 vCPUs (AMD EPYC).", "r²SCAN single point in our DFT code (318 atoms): 398 s on 60 vCPUs (Intel Xeon)."]}